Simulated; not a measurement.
{"formula": "CaNiZn", "space_group": "C2/m", "property": "optical response and colour of a metal", "method": {"name": "r²SCAN", "program": "dft", "known_error": "In our tests on 21 metals, its reflectance near 633 nm missed the measured one by 4 percentage points in the median, but by 19 to 28 in copper, TiN and AuAl₂, and in an earlier test by 38 in VN."}, "notes": ["The spectrum is that of independent particles, without local fields or spin–orbit coupling. The free electrons' damping isn't calculated, but taken as 0.1 eV. The transitions between bands are smeared by 0.1 eV, and their lifetimes, which would smooth peaks and dips, are left out.", "A reflectance is a flat surface's at normal incidence, and the colour is that of its mirror reflection in daylight. They and ε are means over polarisations. The film is free-standing and has that mean ε, and the sunlight is AM1.5G. The sphere is far smaller than the wavelength, and a value for a range is a mean over photon energy.", "The lowest plasmon is taken as the first energy at which ε₁ rises through zero with an ε₂ under 2, or under 5 if that zero is sharp. The strongest peak of energy loss can lie far higher. Over 8 eV ε₁ often grazes zero, so the plasmon can be many eV wide, and another zero could have counted. Its energy hasn't been tested against measurement."], "values": {"unscreened_plasma_energy_of_free_electrons_eV": 4.58, "least_unscreened_plasma_energy_over_polarisations_eV": 3.06, "polarisation_of_plasmon_and_onset": "in the direction in which the crystal conducts best", "lowest_plasmon_eV": 11.26, "interband_onset_eV": null, "reflectance_percent": {"450 nm": 52, "550 nm": 52, "633 nm": 55, "650 nm": 56}, "permittivity_at_633_nm": {"ε1": -5.3, "ε2": 11}, "interband_ε2": {"0.5 eV": 62, "0.75 eV": 51, "1 eV": 23, "1.25 eV": 17, "1.5 eV": 14, "2 eV": 11, "3 eV": 8.6, "5 eV": 3.4}, "plasmonic_quality_−ε1/ε2_at_633_nm": 0.46, "colour_CIELAB": {"L*": 78, "a*": 1, "b*": 1, "C*": 2}, "sunlight_absorbed_by_an_opaque_piece_percent": 38, "daylight_through_a_10_nm_film_percent": 37, "width_of_hyperbolic_range_eV": 0.0, "absorption_of_a_small_sphere_in_water_um2_per_um3": {"400 to 700 nm": 23, "700 to 1350 nm": 6.9}, "mean_interband_ε2_from_800_to_2500_nm": 32}, "structure": {"cell": {"a": 11.184, "b": 4.07, "c": 5.332, "beta": 106.69}, "sites": [["Ca", "4i", 0.1158, 0, 0.3028], ["Ni", "4i", 0.2169, 0, 0.8841], ["Zn", "4i", 0.3985, 0, 0.2662]], "relaxed_in": "r²SCAN", "starting_structure": "a calculated one from the Alexandria database"}, "ground_state": {"method": "r²SCAN", "program": "dft", "energy_above_hull_meV_per_atom": 16, "magnetic_order": "none"}, "notes_on_the_results": {"notes": ["The free electrons' plasma energy is 4.58 eV (5.4 along b, 5.0 at 50° from c and 3.1 at 34° from a). The plasmon is given for light polarised in the direction in which the crystal conducts best. With the transitions between bands, the lowest plasmon lies at 11.26 eV, where that polarisation's ε₁ rises through zero and ε₂, with the free electrons' part, is 0.74.", "For light polarised in the direction in which the crystal conducts best, the ε₂ of the transitions between bands is already over 1 at 0.3 eV, the lowest energy that is looked at, so no onset is given. A clear window, in which it stays under 1 just above the plasmon, is looked for only where the plasmon lies under 5 eV.", "At 633 nm, by axis, ε is −11 + 13i along b, −6.9 + 12i at 44° from a and 1.9 + 9.7i at 27° from c. Depending on the polarisation, the reflectance runs from 38 to 68%, a contrast of 29 points by the unrounded values.", "Between 0.5 and 5 eV, a small sphere of it in water absorbs with its most prominent peak at 4.52 eV, where its cross-section for each volume is 129 μm² per μm³ and ε is −2.6 + 2.4i for the polarisation that absorbs most. The sphere's plasmon needs ε₁ near −3.5 and a small ε₂.", "From 1.53 eV to 3.20 eV, ε₁ is negative for one polarisation and positive for another, and that is the widest of several such stretches. But to count as hyperbolic it has to be larger in size than ε₂ in both, and no such range is 0.05 eV wide. Within that stretch it comes nearest at 2.36 eV, where ε is −8.6 + 10i along b and 2.5 + 9.8i at 33° from c."]}, "run_times": {"this_property": ["r²SCAN single point with independent-particle optics (6 atoms, 512 k-points, 256-point k-mesh for the optics, 97 bands, k·p interpolation between the k-points): 59 s on 4 vCPUs (AMD EPYC)."]}}